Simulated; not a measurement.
{"formula": "UPdGa", "space_group": "P-62m", "property": "surface energy and work function", "of": {"face": "(0 0 0 1)", "terminations": ["Pd2Ga3, with U3Pd at 2.06 Å beneath it as cut", "U3Pd, with Pd2Ga3 at 2.06 Å beneath it as cut"]}, "method": {"name": "r²SCAN on a slab", "program": "dft", "known_error": "In our r²SCAN tests on four faces of Fe and Ni, work functions were 0.25 to 1.0 eV too low, and Fe's mean surface energy matched measurement; other magnets' are untested."}, "notes": ["The slab was started in the crystal's magnetic order, and no other was tried at the face.", "Its f electrons can settle in other orbitals than the crystal's, which isn't checked directly. In our tests that moved a metal's surface energy by about 0.1 J/m², and made an oxide's far too high.", "The surface stress is rough: in our test on one face of a metal, it went from 0.8 to 1.9 N/m with the mesh and the thickness.", "The moments are sizes, for each element's outermost atoms, however deep those lie. Each is within a sphere whose radius is about 0.4 of its atom's shortest bond, so a change in that bond at the face changes the value by that alone.", "The slab's two sides differ, so its energy and stress are their means, and any pair of numbers is in the order of the terminations.", "The slab is bare and stoichiometric. A learned potential (PET-OMat) chose its cut and starting positions, from which r²SCAN relaxed it, with its middle held. A reconstruction may have been missed, and no other thickness was tried.", "The values leave out spin–orbit coupling.", "The remaining notes are on the crystal's structure and ground state.", "A real form can lie above another if it is made at high pressure or temperature. DFT can also misrank two forms, as r²SCAN puts rutile above anatase, and hcp Co above bcc.", "A partly filled 5f shell has several states in r²SCAN, and a calculation can end in one that is up to 0.1 eV per atom above the lowest, with another gap and another ranking of the magnetic orders. In our tests, r²SCAN's volumes for metals with moments on uranium ran from 4% too small to 7% too large.", "DFT can miss strong correlation in the 5f bands of uranium, so the real states at the Fermi level may be quite different.", "r²SCAN can give a metal moments that are too large, or that the real one lacks, and can choose the wrong order."], "caution": "The crystal's structure or ground state is in some doubt; see the notes after the results.", "values": {"mean_surface_energy_J_per_m2": 1.58, "work_function_eV": [4.67, 3.13], "mean_tensile_surface_stress_averaged_over_directions_N_per_m": 1.6, "outer_atoms_move_out_from_slab_middle_A": [{"Ga": 0.02, "Pd": -0.08}, {"U": -0.07, "Pd": -0.13}], "moment_within_spheres_of_topmost_atoms_μB": [{"U": 2.26}, {"U": 2.6}], "their_moment_within_spheres_in_the_crystal_μB": [{"U": 2.33}, {"U": 2.33}]}, "structure": {"cell": {"a": 7.096, "c": 4.112}, "sites": [["U", "3f", 0.4217, 0, 0], ["Pd", "1a", 0, 0, 0], ["Pd", "2d", "1/3", "2/3", 0.5], ["Ga", "3g", 0.7624, 0, 0.5]], "relaxed_in": "r²SCAN", "starting_structure": "a calculated one from the Materials Project", "slab": {"atoms": 54, "thickness_A": 12.3, "surface_cell": {"a": 7.1, "b": 12.29, "gamma": 90.0}}}, "ground_state": {"method": "r²SCAN", "program": "dft", "energy_above_hull_meV_per_atom": 28, "magnetic_order": "antiferromagnetic"}, "notes_on_the_results": {"notes": ["The cut breaks 20.6 U–Ga (3.17 to 3.32 Å), 13.8 U–Pd (2.95 to 2.97 Å) and 6.9 Pd–Ga (2.65 to 2.66 Å) bonds per nm², for the two new faces together.", "The remaining notes are on the crystal's structure and ground state.", "The crystal lies 28 meV per atom above another structure of this formula, one from Alexandria in space group P6_3/mmc.", "The ground state's moments on uranium are the spins alone, without the orbital moments that spin–orbit coupling brings. The real moments on uranium, and their order, may be quite different, and in many such metals they vanish.", "In its magnetic order, a distortion shifts atoms by up to 0.03 Å, which is averaged out in the structure that is given."]}, "run_times": {"this_property": ["The learned potential PET-OMat, first guess at the structure, which DFT may not use (18 atoms): 13 s on 4 vCPUs (AMD EPYC).", "The learned potential PET-OMat, screening and relaxations of candidate slabs, 3 runs (at most 96 atoms): from 39 s (1 face) to 2.5 min (9 faces) on 16 vCPUs (AMD EPYC), summing to 4.9 min.", "r²SCAN relaxation in a fixed cell, 4 runs (spin-polarised, cell with vacuum): from 3.5 min (36 atoms, 25 k-points, 5 steps) to 22 min (36 atoms, 25 k-points, 20 steps) on 16 vCPUs (AMD EPYC), summing to 49 min.", "r²SCAN relaxation in a fixed cell (72 atoms, 15 k-points, spin-polarised, cell with vacuum, 8 steps): 31 min on 32 vCPUs (Intel Xeon).", "r²SCAN single point, 6 runs (spin-polarised): from 3.2 min (36 atoms, 49 k-points, cell with vacuum) to 15 min (18 atoms, 640 k-points) on 16 vCPUs, summing to 48 min.", "r²SCAN single point, 3 runs (spin-polarised): from 12 min (54 atoms, 40 k-points, cell with vacuum) to 68 min (36 atoms, 308 k-points) on 32 vCPUs (Intel Xeon), summing to 1.7 h.", "Together these used 98 vCPU-hours.", "These runs were for 5 cuts of its faces together."]}}